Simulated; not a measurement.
{"formula": "Y2RhIn3", "space_group": "Pmm2", "property": "optical response and colour of a metal", "method": {"name": "r²SCAN", "program": "dft", "known_error": "In our tests on 21 metals, its reflectance near 633 nm missed the measured one by 4 percentage points in the median, but by 19 to 28 in copper, TiN and AuAl₂, and in an earlier test by 38 in VN."}, "notes": ["The spectrum is that of independent particles, without local fields or spin–orbit coupling. The free electrons' damping isn't calculated, but taken as 0.1 eV. The transitions between bands are smeared by 0.1 eV, and their lifetimes, which would smooth peaks and dips, are left out.", "A reflectance is a flat surface's at normal incidence, and the colour is that of its mirror reflection in daylight. They and ε are means over polarisations. The film is free-standing and has that mean ε, and the sunlight is AM1.5G. The sphere is far smaller than the wavelength, and a value for a range is a mean over photon energy. The dip is the lowest clear local minimum from 390 to 750 nm, and its place is only rough.", "The lowest plasmon is taken as the first energy at which ε₁ rises through zero with an ε₂ under 2, or under 5 if that zero is sharp. The strongest peak of energy loss can lie far higher. Over 8 eV ε₁ often grazes zero, so the plasmon can be many eV wide, and another zero could have counted. Its energy hasn't been tested against measurement."], "structure": {"cell": {"a": 3.637, "b": 4.759, "c": 8.288}, "sites": [["Y", "1a", 0, 0, 0], ["Y", "1b", 0, 0.5, 0.4273], ["Rh", "1c", 0.5, 0, 0.2793], ["In", "1c", 0.5, 0, 0.6038], ["In", "1d", 0.5, 0.5, 0.1279], ["In", "1d", 0.5, 0.5, 0.7883]], "relaxed_in": "r²SCAN", "starting_structure": "a calculated one from the Alexandria database"}, "values": {"unscreened_plasma_energy_of_free_electrons_eV": 3.96, "least_unscreened_plasma_energy_over_polarisations_eV": 2.35, "polarisation_of_plasmon_and_onset": "along a", "lowest_plasmon_eV": 12.25, "interband_onset_eV": null, "reflectance_percent": {"450 nm": 47, "550 nm": 51, "633 nm": 56, "650 nm": 57}, "permittivity_at_633_nm": {"ε1": -1.3, "ε2": 17}, "dip_in_reflectance": {"wavelength_nm": 420, "reflectance_percent": 46}, "interband_ε2": {"0.5 eV": 70, "0.75 eV": 36, "1 eV": 25, "1.25 eV": 23, "1.5 eV": 22, "2 eV": 16, "3 eV": 14, "5 eV": 7.6}, "plasmonic_quality_−ε1/ε2_at_633_nm": 0.08, "colour_CIELAB": {"L*": 77, "a*": 2, "b*": 4, "C*": 4}, "sunlight_absorbed_by_an_opaque_piece_percent": 42, "daylight_through_a_10_nm_film_percent": 28, "width_of_hyperbolic_range_eV": 0.0, "absorption_of_a_small_sphere_in_water_um2_per_um3": {"400 to 700 nm": 18, "700 to 1350 nm": 5.2}, "mean_interband_ε2_from_800_to_2500_nm": 32}, "ground_state": {"method": "r²SCAN", "program": "dft", "energy_above_hull_meV_per_atom": 114, "magnetic_order": "none"}, "notes_on_the_results": {"notes": ["The free electrons' plasma energy is 3.96 eV (5.6 along a, 3.2 along b and 2.3 along c). The plasmon is given for light polarised along a, where the crystal conducts best. That polarisation's ε₁ first rises through zero at 2.96 eV, but with an ε₂ of 8.0 that is too damped to count as a plasmon. The lowest zero that is sharp, or has little loss, is the plasmon at 12.25 eV.", "For light polarised along a, the ε₂ of the transitions between bands is already over 1 at 0.3 eV, the lowest energy that is looked at, so no onset is given. A clear window, in which it stays under 1 just above the plasmon, is looked for only where the plasmon lies under 5 eV.", "At 633 nm, by axis, ε is −6.8 + 9.3i along a, −2.3 + 20i along b and 5.1 + 20i along c. Depending on the polarisation, it reflects 61% along a, 56% along b and 50% along c, a contrast of 10 points by the unrounded values.", "The absorption of a small sphere of it in water has no strong, clear peak between 0.5 and 5 eV, but rises to 68 μm² per μm³ by 5 eV. The sphere's plasmon needs ε₁ near −3.5 and a small ε₂.", "From 0.3 eV, the lowest energy that is looked at, to 3.66 eV, ε₁ is negative for one polarisation and positive for another. But to count as hyperbolic it has to be larger in size than ε₂ in both, and no such range is 0.05 eV wide. Within that stretch it comes nearest at 1.40 eV, where ε is −15 + 15i along a, 11 + 24i along b and 1.3 + 30i along c."]}, "run_times": {"this_property": ["r²SCAN single point with independent-particle optics (6 atoms, 432 k-points, 216-point k-mesh for the optics, 97 bands, k·p interpolation between the k-points): 60 s on 4 vCPUs (AMD EPYC)."]}}